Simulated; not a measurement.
{"material": "amorphous Sc₀.₆Y₀.₄O₁.₅ on 4H-SiC", "family": "amorphous insulators on GaN and silicon carbide", "design": {"channel": "4H-SiC", "host": "Sc", "guest": "Y", "share": 0.4, "nitrogen": 0}, "what": "one periodic stack of amorphous Sc₀.₆Y₀.₄O₁.₅ and 4H-SiC(0001), with two interfaces", "formula": "Sc24Y16C120H24O72Si120", "method": "Quenched from the melt with the learned potential PET-MAD, and partly relaxed in r²SCAN with the channel's inner planes held. The barriers use this stack's line-up, HSE06 edges for the channel, and dielectric-dependent PBE0 edges for the vibrating glass. The channel is two mirrored halves, whose backs are capped with hydrogen and face each other across a gap.", "check_against_measurements": {"summary": "Barriers for holes were compared with 18 photoemission values from three groups, mostly of simple oxides on GaN. A change of insulator within one group's values was 0.63 eV off, against 1.03 eV for predicting no change, but among the metal oxides alone it was hardly better than predicting no change. Barriers for electrons failed the same check (1.6 eV off, no better than no change), and oxynitrides, the interface's own dipole and the other properties are unchecked.", "properties": {"barrier for holes": {"bar": "missed, with an error in a change of 0.63 eV, where 0.5 was allowed and predicting no change gives 1.03", "least_change_taken_as_resolved": "0.65 eV"}}, "failed": {"barrier for electrons": "an error in a change of 1.63 eV, against a bar of 0.50 and 1.60 for predicting no change"}}, "known_limit": "Against 12 measured cases on GaN and SiC, ten of this method's conduction edges were within about 0.8 eV, as often high as low. MgO's was about 3 eV too low, and that of an oxide of Al and Ti 1.5 eV too high. So a change in the barrier for electrons between insulators was no better than predicting none.", "caveats": ["By our own rule, a cell is partly crystallised if its cations' strongest Bragg peak is over half a perfect crystal's. Glassy ones have 0.15 to 0.4 of it, and some lie between.", "The hybrid's gaps of these glasses can miss those of real films by about 2 eV either way. Silica's is 9.9 eV against a measured 8.9 (Afanas'ev and Stesmans, 2000), and MgO's barriers on GaN are 2.3 eV for holes and 0.1 for electrons, against a measured 1.2 and 2.8 (Supardan and colleagues, 2019)."], "quench_ps": 13.8, "partly_crystallised": false, "strongest_bragg_peak_of_the_cations": 0.224, "barriers_ev": {"electrons": 0.566, "holes": 2.106}, "r2scan_gap_at_one_k_point_ev": 2.812, "largest_force_left_ev_angstrom": 0.04, "structure_from_learned_potential": {"lattice_angstrom": [[9.228, 5.328, 0.0], [-9.228, 5.328, 0.0], [0.0, 0.0, 47.082]], "sites_fractional": [["Si", 0.0036, 0.5041, 0.584], ["Si", 0.1696, 0.835, 0.5819], ["Si", 0.9993, 0.0011, 0.5816], ["Si", 0.1678, 0.335, 0.5815], ["Si", 0.3362, 0.6643, 0.5814], ["Si", 0.3302, 0.1679, 0.5822], ["Si", 0.5002, 0.5014, 0.5821], ["Si", 0.6655, 0.8388, 0.5819], ["Si", 0.4976, 0.0024, 0.5811], ["Si", 0.662, 0.3327, 0.5832], ["Si", 0.8362, 0.6704, 0.5828], ["Si", 0.8312, 0.1681, 0.5836], ["C", 0.1686, 0.6673, 0.569], ["C", 0.3322, 0.0023, 0.5683], ["C", 0.165, 0.1674, 0.5684], ["C", 0.3344, 0.4991, 0.5678], ["C", 0.4988, 0.8353, 0.5685], ["C", 0.4988, 0.3344, 0.5689], ["C", 0.6682, 0.6703, 0.5696], ["C", 0.8331, 0.0034, 0.569], ["C", 0.6667, 0.1688, 0.5691], ["C", 0.8332, 0.5006, 0.5706], ["C", 0.0016, 0.8347, 0.5688], ["C", 0.9989, 0.335, 0.57], ["Si", 0.1667, 0.6664, 0.5288], ["Si", 0.3329, 0.0004, 0.5284], ["Si", 0.1664, 0.1668, 0.5285], ["Si", 0.3335, 0.4996, 0.5282], ["Si", 0.4997, 0.8336, 0.5284], ["Si", 0.4998, 0.3335, 0.5288], ["Si", 0.6671, 0.6673, 0.529], ["Si", 0.8333, 0.0009, 0.5288], ["Si", 0.667, 0.1673, 0.5288], ["Si", 0.8333, 0.4999, 0.5294], ["Si", 0.0002, 0.8334, 0.5287], ["Si", 0.9994, 0.3336, 0.5292], ["C", 0.1667, 0.5, 0.5153], ["C", 0.3333, 0.8333, 0.5153], ["C", 0.1667, 1.0, 0.5153], ["C", 0.3333, 0.3333, 0.5153], ["C", 0.5, 0.6667, 0.5153], ["C", 0.5, 0.1667, 0.5153], ["C", 0.6667, 0.5, 0.5153], ["C", 0.8333, 0.8333, 0.5153], ["C", 0.6667, 1.0, 0.5153], ["C", 0.8333, 0.3333, 0.5153], ["C", 0.0, 0.6667, 0.5153], ["C", 0.0, 0.1667, 0.5153], ["Si", 0.1667, 0.5, 0.4751], ["Si", 0.3333, 0.8333, 0.4751], ["Si", 0.1667, 1.0, 0.4751], ["Si", 0.3333, 0.3333, 0.4751], ["Si", 0.5, 0.6667, 0.4751], ["Si", 0.5, 0.1667, 0.4751], ["Si", 0.6667, 0.5, 0.4751], ["Si", 0.8333, 0.8333, 0.4751], ["Si", 0.6667, 1.0, 0.4751], ["Si", 0.8333, 0.3333, 0.4751], ["Si", 0.0, 0.6667, 0.4751], ["Si", 0.0, 0.1667, 0.4751], ["C", 0.1667, 0.6667, 0.4617], ["C", 0.3333, 0.0, 0.4617], ["C", 0.1667, 0.1667, 0.4617], ["C", 0.3333, 0.5, 0.4617], ["C", 0.5, 0.8333, 0.4617], ["C", 0.5, 0.3333, 0.4617], ["C", 0.6667, 0.6667, 0.4617], ["C", 0.8333, 0.0, 0.4617], ["C", 0.6667, 0.1667, 0.4617], ["C", 0.8333, 0.5, 0.4617], ["C", 0.0, 0.8333, 0.4617], ["C", 0.0, 0.3333, 0.4617], ["Si", 0.1667, 0.6667, 0.4216], ["Si", 0.3333, 0.0, 0.4216], ["Si", 0.1667, 0.1667, 0.4216], ["Si", 0.3333, 0.5, 0.4216], ["Si", 0.5, 0.8333, 0.4216], ["Si", 0.5, 0.3333, 0.4216], ["Si", 0.6667, 0.6667, 0.4216], ["Si", 0.8333, 0.0, 0.4216], ["Si", 0.6667, 0.1667, 0.4216], ["Si", 0.8333, 0.5, 0.4216], ["Si", 0.0, 0.8333, 0.4216], ["Si", 0.0, 0.3333, 0.4216], ["C", 1.0, 0.5, 0.4084], ["C", 0.1667, 0.8333, 0.4084], ["C", 0.0, 0.0, 0.4084], ["C", 0.1667, 0.3333, 0.4084], ["C", 0.3333, 0.6667, 0.4084], ["C", 0.3333, 0.1667, 0.4084], ["C", 0.5, 0.5, 0.4084], ["C", 0.6667, 0.8333, 0.4084], ["C", 0.5, 1.0, 0.4084], ["C", 0.6667, 0.3333, 0.4084], ["C", 0.8333, 0.6667, 0.4084], ["C", 0.8333, 0.1667, 0.4084], ["Si", 1.0, 0.5, 0.3681], ["Si", 0.1667, 0.8333, 0.3681], ["Si", 0.0, 0.0, 0.3681], ["Si", 0.1667, 0.3333, 0.3681], ["Si", 0.3333, 0.6667, 0.3681], ["Si", 0.3333, 0.1667, 0.3681], ["Si", 0.5, 0.5, 0.3681], ["Si", 0.6667, 0.8333, 0.3681], ["Si", 0.5, 1.0, 0.3681], ["Si", 0.6667, 0.3333, 0.3681], ["Si", 0.8333, 0.6667, 0.3681], ["Si", 0.8333, 0.1667, 0.3681], ["C", 0.1667, 0.6667, 0.3547], ["C", 0.3333, 0.0, 0.3547], ["C", 0.1667, 0.1667, 0.3547], ["C", 0.3333, 0.5, 0.3547], ["C", 0.5, 0.8333, 0.3547], ["C", 0.5, 0.3333, 0.3547], ["C", 0.6667, 0.6667, 0.3547], ["C", 0.8333, 0.0, 0.3547], ["C", 0.6667, 0.1667, 0.3547], ["C", 0.8333, 0.5, 0.3547], ["C", 0.0, 0.8333, 0.3547], ["C", 0.0, 0.3333, 0.3547], ["H", 0.1667, 0.6667, 0.332], ["H", 0.3333, 0.0, 0.332], ["H", 0.1667, 0.1667, 0.332], ["H", 0.3333, 0.5, 0.332], ["H", 0.5, 0.8333, 0.332], ["H", 0.5, 0.3333, 0.332], ["H", 0.6667, 0.6667, 0.332], ["H", 0.8333, 0.0, 0.332], ["H", 0.6667, 0.1667, 0.332], ["H", 0.8333, 0.5, 0.332], ["H", 0.0, 0.8333, 0.332], ["H", 0.0, 0.3333, 0.332], ["Si", 0.9993, 0.4997, 0.9988], ["Si", 0.1664, 0.8321, 0.9992], ["Si", 0.0035, 0.0069, 0.9995], ["Si", 0.1707, 0.3373, 0.0009], ["Si", 0.3381, 0.6689, 0.9984], ["Si", 0.3323, 0.1652, 0.9982], ["Si", 0.4993, 0.4966, 0.0011], ["Si", 0.6662, 0.835, 0.001], ["Si", 0.4989, 0.002, 1.0], ["Si", 0.664, 0.3339, 0.9999], ["Si", 0.8325, 0.6687, 0.999], ["Si", 0.8368, 0.167, 0.9997], ["C", 0.1681, 0.6657, 0.0118], ["C", 0.3315, 0.9993, 0.013], ["C", 0.1693, 0.1695, 0.0133], ["C", 0.3361, 0.5039, 0.0136], ["C", 0.4994, 0.8352, 0.0133], ["C", 0.4979, 0.3301, 0.0136], ["C", 0.6666, 0.6667, 0.0131], ["C", 0.8347, 0.0008, 0.0136], ["C", 0.6684, 0.168, 0.0125], ["C", 0.8335, 0.5021, 0.0126], ["C", 0.0, 0.8352, 0.012], ["C", 0.0014, 0.3352, 0.0132], ["Si", 0.1671, 0.6664, 0.0528], ["Si", 0.3328, 1.0, 0.0532], ["Si", 0.1673, 0.167, 0.0533], ["Si", 0.3338, 0.5011, 0.0536], ["Si", 0.4994, 0.8334, 0.0534], ["Si", 0.4992, 0.3322, 0.0535], ["Si", 0.667, 0.6666, 0.0535], ["Si", 0.8338, 0.0004, 0.0535], ["Si", 0.667, 0.1669, 0.0531], ["Si", 0.8334, 0.5006, 0.0531], ["Si", 0.9999, 0.8337, 0.0529], ["Si", 0.0001, 0.3338, 0.0533], ["C", 0.1667, 0.5, 0.0667], ["C", 0.3333, 0.8333, 0.0667], ["C", 0.1667, 1.0, 0.0667], ["C", 0.3333, 0.3333, 0.0667], ["C", 0.5, 0.6667, 0.0667], ["C", 0.5, 0.1667, 0.0667], ["C", 0.6667, 0.5, 0.0667], ["C", 0.8333, 0.8333, 0.0667], ["C", 0.6667, 1.0, 0.0667], ["C", 0.8333, 0.3333, 0.0667], ["C", 0.0, 0.6667, 0.0667], ["C", 0.0, 0.1667, 0.0667], ["Si", 0.1667, 0.5, 0.107], ["Si", 0.3333, 0.8333, 0.107], ["Si", 0.1667, 1.0, 0.107], ["Si", 0.3333, 0.3333, 0.107], ["Si", 0.5, 0.6667, 0.107], ["Si", 0.5, 0.1667, 0.107], ["Si", 0.6667, 0.5, 0.107], ["Si", 0.8333, 0.8333, 0.107], ["Si", 0.6667, 1.0, 0.107], ["Si", 0.8333, 0.3333, 0.107], ["Si", 0.0, 0.6667, 0.107], ["Si", 0.0, 0.1667, 0.107], ["C", 0.1667, 0.6667, 0.1204], ["C", 0.3333, 0.0, 0.1204], ["C", 0.1667, 0.1667, 0.1204], ["C", 0.3333, 0.5, 0.1204], ["C", 0.5, 0.8333, 0.1204], ["C", 0.5, 0.3333, 0.1204], ["C", 0.6667, 0.6667, 0.1204], ["C", 0.8333, 0.0, 0.1204], ["C", 0.6667, 0.1667, 0.1204], ["C", 0.8333, 0.5, 0.1204], ["C", 0.0, 0.8333, 0.1204], ["C", 0.0, 0.3333, 0.1204], ["Si", 0.1667, 0.6667, 0.1604], ["Si", 0.3333, 0.0, 0.1604], ["Si", 0.1667, 0.1667, 0.1604], ["Si", 0.3333, 0.5, 0.1604], ["Si", 0.5, 0.8333, 0.1604], ["Si", 0.5, 0.3333, 0.1604], ["Si", 0.6667, 0.6667, 0.1604], ["Si", 0.8333, 0.0, 0.1604], ["Si", 0.6667, 0.1667, 0.1604], ["Si", 0.8333, 0.5, 0.1604], ["Si", 0.0, 0.8333, 0.1604], ["Si", 0.0, 0.3333, 0.1604], ["C", 1.0, 0.5, 0.1737], ["C", 0.1667, 0.8333, 0.1737], ["C", 0.0, 0.0, 0.1737], ["C", 0.1667, 0.3333, 0.1737], ["C", 0.3333, 0.6667, 0.1737], ["C", 0.3333, 0.1667, 0.1737], ["C", 0.5, 0.5, 0.1737], ["C", 0.6667, 0.8333, 0.1737], ["C", 0.5, 1.0, 0.1737], ["C", 0.6667, 0.3333, 0.1737], ["C", 0.8333, 0.6667, 0.1737], ["C", 0.8333, 0.1667, 0.1737], ["Si", 1.0, 0.5, 0.2139], ["Si", 0.1667, 0.8333, 0.2139], ["Si", 0.0, 0.0, 0.2139], ["Si", 0.1667, 0.3333, 0.2139], ["Si", 0.3333, 0.6667, 0.2139], ["Si", 0.3333, 0.1667, 0.2139], ["Si", 0.5, 0.5, 0.2139], ["Si", 0.6667, 0.8333, 0.2139], ["Si", 0.5, 1.0, 0.2139], ["Si", 0.6667, 0.3333, 0.2139], ["Si", 0.8333, 0.6667, 0.2139], ["Si", 0.8333, 0.1667, 0.2139], ["C", 0.1667, 0.6667, 0.2273], ["C", 0.3333, 0.0, 0.2273], ["C", 0.1667, 0.1667, 0.2273], ["C", 0.3333, 0.5, 0.2273], ["C", 0.5, 0.8333, 0.2273], ["C", 0.5, 0.3333, 0.2273], ["C", 0.6667, 0.6667, 0.2273], ["C", 0.8333, 0.0, 0.2273], ["C", 0.6667, 0.1667, 0.2273], ["C", 0.8333, 0.5, 0.2273], ["C", 0.0, 0.8333, 0.2273], ["C", 0.0, 0.3333, 0.2273], ["H", 0.1667, 0.6667, 0.25], ["H", 0.3333, 0.0, 0.25], ["H", 0.1667, 0.1667, 0.25], ["H", 0.3333, 0.5, 0.25], ["H", 0.5, 0.8333, 0.25], ["H", 0.5, 0.3333, 0.25], ["H", 0.6667, 0.6667, 0.25], ["H", 0.8333, 0.0, 0.25], ["H", 0.6667, 0.1667, 0.25], ["H", 0.8333, 0.5, 0.25], ["H", 0.0, 0.8333, 0.25], ["H", 0.0, 0.3333, 0.25], ["O", 0.0971, 0.8798, 0.7186], ["Sc", 0.5202, 0.8663, 0.9396], ["O", 0.4267, 0.7389, 0.862], ["O", 0.7642, 0.444, 0.6872], ["O", 0.2095, 0.3751, 0.9101], ["Y", 0.0086, 0.6652, 0.9288], ["O", 0.376, 0.8267, 0.7252], ["O", 0.1617, 0.8236, 0.9641], ["O", 0.6596, 0.85, 0.6167], ["Y", 0.8867, 0.9495, 0.8143], ["O", 0.0525, 0.4237, 0.7754], ["O", 0.6362, 0.1557, 0.6666], ["Y", 0.8288, 0.3626, 0.6488], ["O", 0.3416, 0.6494, 0.6158], ["Sc", 0.0422, 0.7421, 0.817], ["O", 0.683, 0.9228, 0.9104], ["O", 0.1086, 0.7381, 0.6718], ["Sc", 0.9737, 0.3542, 0.8179], ["Sc", 0.8419, 0.0892, 0.8848], ["O", 0.9163, 0.1587, 0.7987], ["O", 0.0546, 0.5441, 0.7222], ["O", 0.2179, 0.3002, 0.6735], ["Sc", 0.2857, 0.8849, 0.6953], ["O", 0.7767, 0.9883, 0.746], ["Sc", 0.2176, 0.6882, 0.6418], ["O", 0.0635, 0.9304, 0.7973], ["O", 0.8178, 0.59, 0.7376], ["Sc", 0.0518, 0.2124, 0.9357], ["O", 0.5114, 0.5537, 0.6742], ["Y", 0.4501, 0.7047, 0.6966], ["O", 0.8436, 0.7333, 0.9031], ["O", 0.3997, 0.9057, 0.9128], ["Sc", 0.9171, 0.2026, 0.757], ["O", 0.0147, 0.0134, 0.6758], ["Sc", 0.9936, 0.8654, 0.8764], ["O", 0.4954, 0.4823, 0.9665], ["O", 0.327, 0.1512, 0.9637], ["Y", 0.6336, 0.246, 0.7111], ["O", 0.4264, 0.7237, 0.7847], ["O", 0.0061, 0.0242, 0.9648], ["O", 0.1737, 0.8312, 0.6168], ["Sc", 0.6504, 0.5485, 0.7074], ["O", 0.826, 0.1664, 0.6192], ["Sc", 0.8218, 0.3259, 0.9423], ["O", 0.1597, 0.4756, 0.8386], ["Y", 0.3577, 0.3637, 0.7542], ["O", 0.6762, 0.8731, 0.6744], ["Y", 0.8339, 0.9061, 0.7071], ["Y", 0.3863, 0.593, 0.8241], ["Sc", 0.6599, 0.5106, 0.9379], ["O", 0.2728, 0.1291, 0.7497], ["O", 0.1402, 0.8843, 0.9082], ["O", 0.9879, 0.4957, 0.9637], ["Y", 0.6853, 0.5642, 0.8124], ["O", 0.3609, 0.0893, 0.6816], ["O", 0.8809, 0.741, 0.8374], ["Sc", 0.6122, 0.973, 0.6467], ["O", 0.6621, 0.3404, 0.965], ["O", 0.5426, 0.5945, 0.9175], ["Sc", 0.3321, 0.4596, 0.6459], ["O", 0.9974, 0.9999, 0.6164], ["O", 0.4897, 0.999, 0.9649], ["O", 0.3131, 0.5166, 0.7281], ["O", 0.8262, 0.6728, 0.963], ["O", 0.1848, 0.3491, 0.9663], ["Sc", 0.9089, 0.494, 0.7622], ["Sc", 0.9576, 0.6457, 0.7051], ["O", 0.248, 0.5601, 0.6702], ["Y", 0.0167, 0.1754, 0.6465], ["O", 0.3567, 0.6722, 0.9627], ["O", 0.1741, 0.3359, 0.6163], ["O", 0.9144, 0.2575, 0.857], ["O", 0.8513, 0.1738, 0.9649], ["O", 0.9245, 0.2692, 0.9126], ["Sc", 0.4658, 0.1493, 0.6418], ["O", 0.7196, 0.7662, 0.7925], ["Sc", 0.0866, 0.414, 0.8819], ["O", 0.1569, 0.8265, 0.8518], ["Sc", 0.2793, 0.7883, 0.8792], ["O", 0.8281, 0.7197, 0.6806], ["O", 0.4046, 0.8493, 0.6648], ["Sc", 0.3525, 0.5014, 0.9398], ["O", 0.495, 0.0102, 0.616], ["Y", 0.6724, 0.6887, 0.6438], ["O", 0.3288, 0.1659, 0.6168], ["O", 0.9862, 0.0502, 0.9061], ["Sc", 0.1492, 0.9259, 0.761], ["Sc", 0.6147, 0.8003, 0.7631], ["O", 0.5083, 0.3544, 0.7222], ["O", 0.8433, 0.6824, 0.618], ["Sc", 0.2991, 0.9854, 0.9385], ["Y", 0.8352, 0.8728, 0.9365], ["O", 0.7975, 0.4657, 0.9185], ["O", 0.8703, 0.5018, 0.8051], ["O", 0.6266, 0.711, 0.7258], ["O", 0.5565, 0.5722, 0.8455], ["Y", 0.2069, 0.1384, 0.7041], ["O", 0.7851, 0.2852, 0.7457], ["O", 0.502, 0.5077, 0.6169], ["O", 0.9512, 0.2955, 0.6747], ["O", 0.6472, 0.3203, 0.6182], ["Y", 0.2411, 0.6409, 0.7561], ["Y", 0.0193, 0.8501, 0.6464], ["O", 0.1098, 0.726, 0.7747], ["O", 0.124, 0.6038, 0.8971], ["O", 0.0141, 0.5143, 0.6191], ["O", 0.0739, 0.2252, 0.7282], ["Y", 0.6216, 0.7282, 0.8785], ["Sc", 0.1213, 0.4042, 0.7015], ["O", 0.8306, 0.9333, 0.8592], ["O", 0.4656, 0.4664, 0.7913], ["O", 0.663, 0.8395, 0.9664]]}, "structure_after_r2scan": {"lattice_angstrom": [[9.228, 5.328, 0.0], [-9.228, 5.328, 0.0], [0.0, 0.0, 47.082]], "sites_fractional": [["Si", 0.0031, 0.5021, 0.5838], ["Si", 0.1695, 0.8331, 0.582], ["Si", 0.9989, 0.9989, 0.5816], ["Si", 0.1671, 0.333, 0.5815], ["Si", 0.3361, 0.6628, 0.5815], ["Si", 0.33, 0.1662, 0.5823], ["Si", 0.4995, 0.4993, 0.5821], ["Si", 0.6654, 0.8372, 0.5819], ["Si", 0.4973, 0.0005, 0.5812], ["Si", 0.6613, 0.3304, 0.5832], ["Si", 0.8352, 0.668, 0.5827], ["Si", 0.8314, 0.1665, 0.5834], ["C", 0.1685, 0.6659, 0.5691], ["C", 0.332, 0.0008, 0.5684], ["C", 0.1648, 0.1657, 0.5686], ["C", 0.3338, 0.4975, 0.568], ["C", 0.4987, 0.8338, 0.5686], ["C", 0.4985, 0.3328, 0.569], ["C", 0.6675, 0.6686, 0.5697], ["C", 0.833, 0.0015, 0.569], ["C", 0.6662, 0.1669, 0.5692], ["C", 0.8325, 0.4987, 0.5706], ["C", 0.0013, 0.8327, 0.569], ["C", 0.9989, 0.3336, 0.5699], ["Si", 0.1668, 0.6662, 0.5288], ["Si", 0.3329, 0.0001, 0.5285], ["Si", 0.1664, 0.1664, 0.5286], ["Si", 0.3333, 0.4992, 0.5283], ["Si", 0.4996, 0.8334, 0.5285], ["Si", 0.4996, 0.3331, 0.5288], ["Si", 0.6669, 0.667, 0.529], ["Si", 0.8333, 0.0006, 0.5288], ["Si", 0.6669, 0.1669, 0.5289], ["Si", 0.8331, 0.4995, 0.5294], ["Si", 0.0002, 0.8331, 0.5287], ["Si", 0.9994, 0.3333, 0.5292], ["C", 0.1667, 0.5, 0.5153], ["C", 0.3333, 0.8333, 0.5153], ["C", 0.1667, 1.0, 0.5153], ["C", 0.3333, 0.3333, 0.5153], ["C", 0.5, 0.6667, 0.5153], ["C", 0.5, 0.1667, 0.5153], ["C", 0.6667, 0.5, 0.5153], ["C", 0.8333, 0.8333, 0.5153], ["C", 0.6667, 1.0, 0.5153], ["C", 0.8333, 0.3333, 0.5153], ["C", 0.0, 0.6667, 0.5153], ["C", 0.0, 0.1667, 0.5153], ["Si", 0.1667, 0.5, 0.4751], ["Si", 0.3333, 0.8333, 0.4751], ["Si", 0.1667, 1.0, 0.4751], ["Si", 0.3333, 0.3333, 0.4751], ["Si", 0.5, 0.6667, 0.4751], ["Si", 0.5, 0.1667, 0.4751], ["Si", 0.6667, 0.5, 0.4751], ["Si", 0.8333, 0.8333, 0.4751], ["Si", 0.6667, 1.0, 0.4751], ["Si", 0.8333, 0.3333, 0.4751], ["Si", 0.0, 0.6667, 0.4751], ["Si", 0.0, 0.1667, 0.4751], ["C", 0.1667, 0.6667, 0.4617], ["C", 0.3333, 0.0, 0.4617], ["C", 0.1667, 0.1667, 0.4617], ["C", 0.3333, 0.5, 0.4617], ["C", 0.5, 0.8333, 0.4617], ["C", 0.5, 0.3333, 0.4617], ["C", 0.6667, 0.6667, 0.4617], ["C", 0.8333, 0.0, 0.4617], ["C", 0.6667, 0.1667, 0.4617], ["C", 0.8333, 0.5, 0.4617], ["C", 0.0, 0.8333, 0.4617], ["C", 0.0, 0.3333, 0.4617], ["Si", 0.1667, 0.6667, 0.4216], ["Si", 0.3333, 0.0, 0.4216], ["Si", 0.1667, 0.1667, 0.4216], ["Si", 0.3333, 0.5, 0.4216], ["Si", 0.5, 0.8333, 0.4216], ["Si", 0.5, 0.3333, 0.4216], ["Si", 0.6667, 0.6667, 0.4216], ["Si", 0.8333, 0.0, 0.4216], ["Si", 0.6667, 0.1667, 0.4216], ["Si", 0.8333, 0.5, 0.4216], ["Si", 0.0, 0.8333, 0.4216], ["Si", 0.0, 0.3333, 0.4216], ["C", 1.0, 0.5, 0.4084], ["C", 0.1667, 0.8333, 0.4084], ["C", 0.0, 0.0, 0.4084], ["C", 0.1667, 0.3333, 0.4084], ["C", 0.3333, 0.6667, 0.4084], ["C", 0.3333, 0.1667, 0.4084], ["C", 0.5, 0.5, 0.4084], ["C", 0.6667, 0.8333, 0.4084], ["C", 0.5, 1.0, 0.4084], ["C", 0.6667, 0.3333, 0.4084], ["C", 0.8333, 0.6667, 0.4084], ["C", 0.8333, 0.1667, 0.4084], ["Si", 1.0, 0.5, 0.3681], ["Si", 0.1667, 0.8333, 0.3681], ["Si", 0.0, 0.0, 0.3681], ["Si", 0.1667, 0.3333, 0.3681], ["Si", 0.3333, 0.6667, 0.3681], ["Si", 0.3333, 0.1667, 0.3681], ["Si", 0.5, 0.5, 0.3681], ["Si", 0.6667, 0.8333, 0.3681], ["Si", 0.5, 1.0, 0.3681], ["Si", 0.6667, 0.3333, 0.3681], ["Si", 0.8333, 0.6667, 0.3681], ["Si", 0.8333, 0.1667, 0.3681], ["C", 0.1667, 0.6667, 0.3547], ["C", 0.3333, 0.0, 0.3547], ["C", 0.1667, 0.1667, 0.3547], ["C", 0.3333, 0.5, 0.3547], ["C", 0.5, 0.8333, 0.3547], ["C", 0.5, 0.3333, 0.3547], ["C", 0.6667, 0.6667, 0.3547], ["C", 0.8333, 0.0, 0.3547], ["C", 0.6667, 0.1667, 0.3547], ["C", 0.8333, 0.5, 0.3547], ["C", 0.0, 0.8333, 0.3547], ["C", 0.0, 0.3333, 0.3547], ["H", 0.1667, 0.6667, 0.332], ["H", 0.3333, 0.0, 0.332], ["H", 0.1667, 0.1667, 0.332], ["H", 0.3333, 0.5, 0.332], ["H", 0.5, 0.8333, 0.332], ["H", 0.5, 0.3333, 0.332], ["H", 0.6667, 0.6667, 0.332], ["H", 0.8333, 0.0, 0.332], ["H", 0.6667, 0.1667, 0.332], ["H", 0.8333, 0.5, 0.332], ["H", 0.0, 0.8333, 0.332], ["H", 0.0, 0.3333, 0.332], ["Si", 0.9985, 0.4983, 0.999], ["Si", 0.1656, 0.8305, 0.9994], ["Si", 0.0026, 0.0054, 0.9996], ["Si", 0.1697, 0.3357, 0.001], ["Si", 0.3372, 0.6673, 0.9986], ["Si", 0.3316, 0.1636, 0.9982], ["Si", 0.4986, 0.495, 0.0012], ["Si", 0.6658, 0.8339, 0.0011], ["Si", 0.4983, 0.0006, 1.0], ["Si", 0.6635, 0.333, 0.0], ["Si", 0.8319, 0.6673, 0.9993], ["Si", 0.8361, 0.1657, 0.9998], ["C", 0.1675, 0.6644, 0.0119], ["C", 0.3311, 0.9979, 0.013], ["C", 0.1687, 0.1682, 0.0132], ["C", 0.3354, 0.5022, 0.0136], ["C", 0.4991, 0.8341, 0.0133], ["C", 0.4974, 0.329, 0.0136], ["C", 0.6659, 0.6656, 0.0131], ["C", 0.834, 0.9997, 0.0136], ["C", 0.6676, 0.1669, 0.0124], ["C", 0.833, 0.5011, 0.0127], ["C", 0.9998, 0.8342, 0.012], ["C", 0.0008, 0.3341, 0.0132], ["Si", 0.167, 0.666, 0.0528], ["Si", 0.3327, 0.9997, 0.0531], ["Si", 0.1673, 0.1668, 0.0533], ["Si", 0.3337, 0.5008, 0.0536], ["Si", 0.4993, 0.8332, 0.0534], ["Si", 0.499, 0.3318, 0.0534], ["Si", 0.6668, 0.6663, 0.0534], ["Si", 0.8336, 0.0002, 0.0535], ["Si", 0.6668, 0.1666, 0.0531], ["Si", 0.8333, 0.5004, 0.0531], ["Si", 0.9998, 0.8335, 0.0529], ["Si", 1.0, 0.3335, 0.0533], ["C", 0.1667, 0.5, 0.0667], ["C", 0.3333, 0.8333, 0.0667], ["C", 0.1667, 1.0, 0.0667], ["C", 0.3333, 0.3333, 0.0667], ["C", 0.5, 0.6667, 0.0667], ["C", 0.5, 0.1667, 0.0667], ["C", 0.6667, 0.5, 0.0667], ["C", 0.8333, 0.8333, 0.0667], ["C", 0.6667, 1.0, 0.0667], ["C", 0.8333, 0.3333, 0.0667], ["C", 0.0, 0.6667, 0.0667], ["C", 0.0, 0.1667, 0.0667], ["Si", 0.1667, 0.5, 0.107], ["Si", 0.3333, 0.8333, 0.107], ["Si", 0.1667, 1.0, 0.107], ["Si", 0.3333, 0.3333, 0.107], ["Si", 0.5, 0.6667, 0.107], ["Si", 0.5, 0.1667, 0.107], ["Si", 0.6667, 0.5, 0.107], ["Si", 0.8333, 0.8333, 0.107], ["Si", 0.6667, 1.0, 0.107], ["Si", 0.8333, 0.3333, 0.107], ["Si", 0.0, 0.6667, 0.107], ["Si", 0.0, 0.1667, 0.107], ["C", 0.1667, 0.6667, 0.1204], ["C", 0.3333, 0.0, 0.1204], ["C", 0.1667, 0.1667, 0.1204], ["C", 0.3333, 0.5, 0.1204], ["C", 0.5, 0.8333, 0.1204], ["C", 0.5, 0.3333, 0.1204], ["C", 0.6667, 0.6667, 0.1204], ["C", 0.8333, 0.0, 0.1204], ["C", 0.6667, 0.1667, 0.1204], ["C", 0.8333, 0.5, 0.1204], ["C", 0.0, 0.8333, 0.1204], ["C", 0.0, 0.3333, 0.1204], ["Si", 0.1667, 0.6667, 0.1604], ["Si", 0.3333, 0.0, 0.1604], ["Si", 0.1667, 0.1667, 0.1604], ["Si", 0.3333, 0.5, 0.1604], ["Si", 0.5, 0.8333, 0.1604], ["Si", 0.5, 0.3333, 0.1604], ["Si", 0.6667, 0.6667, 0.1604], ["Si", 0.8333, 0.0, 0.1604], ["Si", 0.6667, 0.1667, 0.1604], ["Si", 0.8333, 0.5, 0.1604], ["Si", 0.0, 0.8333, 0.1604], ["Si", 0.0, 0.3333, 0.1604], ["C", 1.0, 0.5, 0.1737], ["C", 0.1667, 0.8333, 0.1737], ["C", 0.0, 0.0, 0.1737], ["C", 0.1667, 0.3333, 0.1737], ["C", 0.3333, 0.6667, 0.1737], ["C", 0.3333, 0.1667, 0.1737], ["C", 0.5, 0.5, 0.1737], ["C", 0.6667, 0.8333, 0.1737], ["C", 0.5, 1.0, 0.1737], ["C", 0.6667, 0.3333, 0.1737], ["C", 0.8333, 0.6667, 0.1737], ["C", 0.8333, 0.1667, 0.1737], ["Si", 1.0, 0.5, 0.2139], ["Si", 0.1667, 0.8333, 0.2139], ["Si", 0.0, 0.0, 0.2139], ["Si", 0.1667, 0.3333, 0.2139], ["Si", 0.3333, 0.6667, 0.2139], ["Si", 0.3333, 0.1667, 0.2139], ["Si", 0.5, 0.5, 0.2139], ["Si", 0.6667, 0.8333, 0.2139], ["Si", 0.5, 1.0, 0.2139], ["Si", 0.6667, 0.3333, 0.2139], ["Si", 0.8333, 0.6667, 0.2139], ["Si", 0.8333, 0.1667, 0.2139], ["C", 0.1667, 0.6667, 0.2273], ["C", 0.3333, 0.0, 0.2273], ["C", 0.1667, 0.1667, 0.2273], ["C", 0.3333, 0.5, 0.2273], ["C", 0.5, 0.8333, 0.2273], ["C", 0.5, 0.3333, 0.2273], ["C", 0.6667, 0.6667, 0.2273], ["C", 0.8333, 0.0, 0.2273], ["C", 0.6667, 0.1667, 0.2273], ["C", 0.8333, 0.5, 0.2273], ["C", 0.0, 0.8333, 0.2273], ["C", 0.0, 0.3333, 0.2273], ["H", 0.1667, 0.6667, 0.25], ["H", 0.3333, 0.0, 0.25], ["H", 0.1667, 0.1667, 0.25], ["H", 0.3333, 0.5, 0.25], ["H", 0.5, 0.8333, 0.25], ["H", 0.5, 0.3333, 0.25], ["H", 0.6667, 0.6667, 0.25], ["H", 0.8333, 0.0, 0.25], ["H", 0.6667, 0.1667, 0.25], ["H", 0.8333, 0.5, 0.25], ["H", 0.0, 0.8333, 0.25], ["H", 0.0, 0.3333, 0.25], ["O", 0.0969, 0.8723, 0.7188], ["Sc", 0.5184, 0.8617, 0.9399], ["O", 0.4261, 0.734, 0.862], ["O", 0.7639, 0.4383, 0.6869], ["O", 0.2082, 0.3697, 0.9102], ["Y", 0.0084, 0.6616, 0.9291], ["O", 0.3698, 0.8145, 0.7254], ["O", 0.1608, 0.8207, 0.9643], ["O", 0.6597, 0.8468, 0.6168], ["Y", 0.8843, 0.9426, 0.8143], ["O", 0.0496, 0.4149, 0.7753], ["O", 0.6359, 0.1495, 0.6663], ["Y", 0.829, 0.3563, 0.648], ["O", 0.3424, 0.6482, 0.616], ["Sc", 0.0395, 0.7346, 0.8169], ["O", 0.6821, 0.92, 0.9104], ["O", 0.1071, 0.7321, 0.6718], ["Sc", 0.9721, 0.3485, 0.818], ["Sc", 0.8405, 0.0841, 0.885], ["O", 0.9137, 0.1519, 0.7991], ["O", 0.0513, 0.5354, 0.7225], ["O", 0.2163, 0.2932, 0.6736], ["Sc", 0.2847, 0.878, 0.6952], ["O", 0.7743, 0.9776, 0.7469], ["Sc", 0.2143, 0.6808, 0.6415], ["O", 0.0581, 0.9198, 0.7968], ["O", 0.819, 0.586, 0.7376], ["Sc", 0.0493, 0.2083, 0.9363], ["O", 0.5101, 0.5466, 0.6742], ["Y", 0.447, 0.6955, 0.6967], ["O", 0.8402, 0.7285, 0.9032], ["O", 0.3974, 0.9005, 0.913], ["Sc", 0.9133, 0.1934, 0.7572], ["O", 0.0129, 0.0061, 0.6758], ["Sc", 0.9911, 0.86, 0.8766], ["O", 0.4945, 0.4806, 0.9666], ["O", 0.3256, 0.1481, 0.9637], ["Y", 0.6329, 0.2389, 0.7102], ["O", 0.4226, 0.7136, 0.7848], ["O", 0.0043, 0.0213, 0.9649], ["O", 0.1736, 0.8276, 0.617], ["Sc", 0.6503, 0.5421, 0.7068], ["O", 0.828, 0.1659, 0.619], ["Sc", 0.8205, 0.323, 0.9424], ["O", 0.16, 0.4683, 0.8387], ["Y", 0.3613, 0.3579, 0.7543], ["O", 0.6724, 0.866, 0.6749], ["Y", 0.8316, 0.8996, 0.7071], ["Y", 0.3863, 0.5862, 0.8246], ["Sc", 0.6593, 0.5087, 0.9383], ["O", 0.2693, 0.1231, 0.7501], ["O", 0.1375, 0.88, 0.9084], ["O", 0.9859, 0.4926, 0.9638], ["Y", 0.6829, 0.5558, 0.8135], ["O", 0.3632, 0.0844, 0.6821], ["O", 0.8781, 0.7336, 0.8376], ["Sc", 0.6076, 0.9647, 0.6465], ["O", 0.6628, 0.3398, 0.9651], ["O", 0.5418, 0.5951, 0.918], ["Sc", 0.3305, 0.4527, 0.6457], ["O", 0.9964, 0.9954, 0.6164], ["O", 0.488, 0.9958, 0.9649], ["O", 0.3097, 0.5054, 0.7283], ["O", 0.8253, 0.6703, 0.9632], ["O", 0.1828, 0.3475, 0.9664], ["Sc", 0.9062, 0.4851, 0.7617], ["Sc", 0.9564, 0.6388, 0.7048], ["O", 0.2451, 0.5523, 0.6702], ["Y", 0.015, 0.1692, 0.6461], ["O", 0.3562, 0.6697, 0.9629], ["O", 0.1714, 0.3324, 0.6164], ["O", 0.9132, 0.2527, 0.857], ["O", 0.8498, 0.1724, 0.965], ["O", 0.924, 0.2662, 0.9126], ["Sc", 0.4664, 0.1468, 0.6415], ["O", 0.7133, 0.7571, 0.7937], ["Sc", 0.0854, 0.4088, 0.8822], ["O", 0.1542, 0.8211, 0.8518], ["Sc", 0.2784, 0.7839, 0.8793], ["O", 0.8262, 0.7136, 0.6807], ["O", 0.4026, 0.8413, 0.6651], ["Sc", 0.3502, 0.4979, 0.9402], ["O", 0.4931, 0.0061, 0.6162], ["Y", 0.6704, 0.6837, 0.6435], ["O", 0.3284, 0.1638, 0.617], ["O", 0.9842, 0.0459, 0.9062], ["Sc", 0.149, 0.9175, 0.7609], ["Sc", 0.6116, 0.7897, 0.7634], ["O", 0.5102, 0.3483, 0.7225], ["O", 0.8414, 0.6779, 0.6181], ["Sc", 0.2978, 0.9819, 0.9389], ["Y", 0.8341, 0.8692, 0.9368], ["O", 0.7967, 0.4633, 0.9185], ["O", 0.8697, 0.495, 0.8052], ["O", 0.6239, 0.7014, 0.7261], ["O", 0.5535, 0.5624, 0.8466], ["Y", 0.2044, 0.1312, 0.704], ["O", 0.7817, 0.2762, 0.7455], ["O", 0.5008, 0.504, 0.617], ["O", 0.9489, 0.2886, 0.6747], ["O", 0.6464, 0.3165, 0.6184], ["Y", 0.2378, 0.6301, 0.7562], ["Y", 0.0177, 0.8441, 0.6459], ["O", 0.1112, 0.7192, 0.7752], ["O", 0.125, 0.5999, 0.8975], ["O", 0.0133, 0.511, 0.6191], ["O", 0.0658, 0.213, 0.7277], ["Y", 0.6219, 0.7238, 0.8788], ["Sc", 0.1179, 0.3949, 0.7014], ["O", 0.8304, 0.9278, 0.8593], ["O", 0.4645, 0.4581, 0.792], ["O", 0.6629, 0.8384, 0.9665]]}, "definitions": "The barrier for holes is the channel's valence edge less the insulator's, and that for electrons is the insulator's conduction edge less the channel's. By our own rule, the glass's valence edge passes over one filled level for every 20 anions, which in oxides usually puts it 0.2 to 0.7 eV under the highest, and with nitrogen can put it further. Its conduction edge passes over up to as many empty levels that are spread over fewer than ten atoms.", "run_times": ["r²SCAN and HSE06 on the channel's crystal (8 atoms): 8 s on 16 vCPUs (Intel Xeon).", "melt, quench and vibrations of the glass with PET-MAD, 6 runs (100 atoms): 2,386 to 2,491 s each on 4 vCPUs (AMD EPYC).", "r²SCAN relaxation of the glass in the DFT code, 6 runs (100 atoms): 140 to 402 s each on 16 vCPUs (AMD EPYC, Intel Xeon).", "levels of the glass in the DFT code, once with HSE06 and twice with dielectric-dependent PBE0, 6 runs (100 atoms): 221 to 456 s each on 16 vCPUs (AMD EPYC, Intel Xeon).", "melt and quench of the insulator on the channel with PET-MAD, 10 runs (280 atoms): 610 to 1,450 s each on 16 vCPUs (AMD EPYC, Intel Xeon).", "r²SCAN relaxation of the stack in the DFT code, 10 runs (376 atoms): 204 to 791 s each on 16 vCPUs (AMD EPYC, Intel Xeon)."]}